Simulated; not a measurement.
{"formula": "ZnAl", "space_group": "R-3m", "property": "optical response and colour of a metal", "method": {"name": "r²SCAN", "program": "dft", "known_error": "In our tests on 21 metals, its reflectance near 633 nm missed the measured one by 4 percentage points in the median, but by 19 to 28 in copper, TiN and AuAl₂, and in an earlier test by 38 in VN."}, "notes": ["The spectrum is that of independent particles, without local fields or spin–orbit coupling. The free electrons' damping isn't calculated, but taken as 0.1 eV. The transitions between bands are smeared by 0.1 eV, and their lifetimes, which would smooth peaks and dips, are left out.", "A reflectance is a flat surface's at normal incidence, and the colour is that of its mirror reflection in daylight. They and ε are means over polarisations. The film is free-standing and has that mean ε, and the sunlight is AM1.5G. The sphere is far smaller than the wavelength, and a value for a range is a mean over photon energy. The dip is the lowest clear local minimum from 390 to 750 nm, and its place is only rough.", "The lowest plasmon is taken as the first energy at which ε₁ rises through zero with an ε₂ under 2, or under 5 if that zero is sharp. The strongest peak of energy loss can lie far higher. Over 8 eV ε₁ often grazes zero, so the plasmon can be many eV wide, and another zero could have counted. Its energy hasn't been tested against measurement."], "structure": {"cell": {"a": 2.821, "c": 13.287}, "sites": [["Zn", "3a", 0, 0, 0], ["Al", "3b", 0, 0, 0.5]], "relaxed_in": "r²SCAN", "starting_structure": "a calculated one from the Alexandria database"}, "values": {"unscreened_plasma_energy_of_free_electrons_eV": 11.3, "least_unscreened_plasma_energy_over_polarisations_eV": 11.16, "polarisation_of_plasmon_and_onset": "none, as they are those of the mean ε", "lowest_plasmon_eV": 14.82, "interband_onset_eV": null, "reflectance_percent": {"450 nm": 85, "550 nm": 79, "633 nm": 75, "650 nm": 75}, "permittivity_at_633_nm": {"ε1": -23, "ε2": 32}, "dip_in_reflectance": {"wavelength_nm": 610, "reflectance_percent": 75}, "interband_ε2": {"0.5 eV": 34, "0.75 eV": 35, "1 eV": 45, "1.25 eV": 23, "1.5 eV": 17, "2 eV": 31, "3 eV": 11, "5 eV": 1.5}, "plasmonic_quality_−ε1/ε2_at_633_nm": 0.74, "colour_CIELAB": {"L*": 91, "a*": -1, "b*": -5, "C*": 5}, "sunlight_absorbed_by_an_opaque_piece_percent": 14, "daylight_through_a_10_nm_film_percent": 9, "width_of_hyperbolic_range_eV": 0.0, "absorption_of_a_small_sphere_in_water_um2_per_um3": {"400 to 700 nm": 4.9, "700 to 1350 nm": 1.3}, "mean_interband_ε2_from_800_to_2500_nm": 32}, "ground_state": {"method": "r²SCAN", "program": "dft", "energy_above_hull_meV_per_atom": 30, "magnetic_order": "none"}, "notes_on_the_results": {"notes": ["The free electrons' plasma energy is 11.30 eV (11.2 across c and 11.6 along c). With the transitions between bands, the lowest plasmon lies at 14.82 eV, where the mean ε₁ rises through zero and ε₂, with the free electrons' part, is 0.38.", "Up to 8 eV, the mean ε₂ of the transitions between bands has local peaks of 49 at 0.9 eV and 34 at 2.2 eV. It is already over 1 at 0.3 eV, the lowest energy that is looked at, so no onset is given. A clear window, in which it stays under 1 just above the plasmon, is looked for only where the plasmon lies under 5 eV.", "At 633 nm, depending on the polarisation, it reflects 77% across c and 72% along c, a contrast of 5 points.", "The absorption of a small sphere of it in water has no strong, clear peak between 0.5 and 5 eV, but rises to 33 μm² per μm³ by 5 eV. The sphere's plasmon needs ε₁ near −3.5 and a small ε₂.", "The remaining notes are on the crystal's structure and ground state.", "Another structure of this formula, one from Alexandria in space group R-3m too but with its atoms arranged differently, lies 6 meV per atom below the crystal."]}, "run_times": {"this_property": ["r²SCAN single point with independent-particle optics (2 atoms, 2,048 k-points, 20 bands, k·p interpolation between the k-points): 26 s on 4 vCPUs (Intel Xeon)."]}}